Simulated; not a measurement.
{"formula": "Cu3Ga3SiSe8", "space_group": "P-4", "property": "point defect", "of": {"defect": "Sn on Ga's site", "site": ["Ga", "2g", 0, 0.5, 0.7418]}, "method": {"name": "HSE06 supercell at one k-point, with the atoms held where r²SCAN left them after a search in PBEsol, and corrected for its size", "program": "VASP 6.6.1, with our DFT code for the band gap and the permittivities, and pydefect 0.10.1 for the correction"}, "notes": ["Charges from +1 to −1 were calculated, in a supercell of 60 atoms whose images lie 11.2 Å apart. There, at one mean-value k-point, away from Γ, VASP relaxed twelve defect structures with PBEsol, and then, with r²SCAN, the best at each charge that the defect held. A relaxation stops, often at its first step in the second functional, once it is predicted to gain under 4 meV more in the first or 8 meV in the second, and that gain is counted. One that runs out of steps may have up to 50 meV left. The size correction (after Kumagai and Oba) uses a static permittivity of 10.4 to 11.1 by axis. Of two sites it is on the one that is lowest at a charge of +1, by 0.04 eV in PBEsol. Its other charges were started only there, and on another site its levels may differ.", "Only the nearest neighbours are listed, so longer bonds may be left out.", "The remaining notes are on the crystal's structure and ground state.", "r²SCAN puts Cu's and Ag's filled d levels too high, so such a compound's gap is typically 0.6 to 1.1 eV too narrow, and can close."], "structure": {"cell": {"a": 5.612, "c": 10.688}, "sites": [["Cu", "1a", 0, 0, 0], ["Cu", "2g", 0, 0.5, 0.2611], ["Ga", "1c", 0.5, 0.5, 0], ["Ga", "2g", 0, 0.5, 0.7418], ["Si", "1b", 0, 0, 0.5], ["Se", "4h", 0.2479, 0.2488, 0.3895], ["Se", "4h", 0.247, 0.7483, 0.1297]], "relaxed_in": "r²SCAN", "starting_structure": "a calculated one from the Materials Project"}, "values": {"host_band_gap_eV": 1.98, "stable_charges": [1, 0, -1], "transition_levels": [{"charges": "+1/0", "above_valence_band_eV": 1.39, "below_conduction_band_eV": 0.59}, {"charges": "0/-1", "above_valence_band_eV": 1.64, "below_conduction_band_eV": 0.35}]}, "ground_state": {"method": "r²SCAN", "program": "our DFT code", "energy_above_hull_meV_per_atom": 6, "magnetic_order": "none"}, "notes_on_the_results": {"notes": ["VASP then ran HSE06 on three of the defect's structures and on the perfect cell, with the atoms held. Those are the states that were stable in r²SCAN or might become so, and the hybrid hasn't tested any other charge. The valence-band top is the perfect cell's highest level, moved by r²SCAN's step from its k-point to the true top, and the gap of 2.0 eV is HSE06's by our DFT code.", "As the Fermi level rises through the gap, the defect's charge goes from +1 to 0, then −1. (+1/0) lies 1.39 eV above the valence-band top and 0.59 eV below the conduction-band bottom. (0/−1) lies 1.64 eV above the valence-band top and 0.35 eV below the conduction-band bottom.", "Counting from the valence-band top, the study from r²SCAN's energies, in the same gap, has (+1/0) at 1.33 eV; (0/−1) at 1.63 eV.", "At a charge of +1, it has 4 Se at 2.58 Å, where Ga had 4 Se at 2.43 Å. At a charge of 0, with one unpaired electron and 84% of the atoms' spin on one Sn and four Se, it has 4 Se at 2.68 Å, where Ga had 4 Se at 2.43 Å. At a charge of −1, it has 4 Se at 2.76 to 2.87 Å and 1 Cu at 3.35 Å, where Ga had 4 Se at 2.43 Å, and lies 0.7 Å off the site."], "on_the_method": {"known_error": "Twenty donors' levels were 0.13 eV from measured ones on average, but the eight deeper than 0.1 eV were 0.3 off and the worst 1.2."}}, "run_times": {"this_property": ["Our DFT code, r²SCAN single point (15 atoms, 36 k-points): 15 s on 4 vCPUs (Intel Xeon).", "Our DFT code, HSE06 single point with band energies (15 atoms, 75 k-points, bands at 2 k-points): 3.5 min on 16 vCPUs (AMD EPYC).", "Our DFT code, r²SCAN single point with band energies (15 atoms, 75 k-points, bands at 4 k-points): 22 s on 4 vCPUs (Intel Xeon).", "Our DFT code, r²SCAN DFPT Γ-point phonons, permittivity and Born charges with their ground state (15 atoms, 64 k-points, 216-point k-mesh for the density and further k-points of its own for the field's response): 3.0 min on 16 vCPUs (Intel Xeon).", "pydefect, finite-size charge corrections, 16 runs: 2 to 3 s each on 4 vCPUs (AMD EPYC), summing to 34 s.", "Its runs, timed or not, include those on the perfect crystal, and the semilocal search for the defect's structures."]}}